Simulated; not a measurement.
{"formula": "Cr2ReO6", "space_group": "P4_2/mnm", "property": "magnetic ordering temperature, exchange couplings and magnons", "method": {"name": "r²SCAN+U (U = 1 eV on Cr) fit to collinear orders' energies, with a classical Monte Carlo", "program": "The DFT code and UppASD 6.0.2", "known_error": "On oxides and fluorides with a U it was mostly too low, and came within a quarter of the measured ordering temperature for 7 of 9 in our first test but only 1 of 11 in a second, where it gave 0.1 to 2 times the measured one, and it was far too high for a ferromagnetic iodide."}, "notes": ["Those differ slightly, which adds to the error of any difference between the runs, and can by itself fail a check.", "These values belong to the calculated collinear order, which may well not be the real one, and another order would have others.", "The Curie–Weiss temperature is much rougher than an ordering temperature, and can have the wrong sign where couplings compete.", "A coupling's neighbours are the number of such pairs that an atom of its first site has, on average.", "With a U the couplings and magnons may still be too strong. Classical spins order too low, which can hide that in the temperature.", "The values leave out spin–orbit coupling.", "The remaining notes are on the crystal's structure and ground state.", "The magnetic orders were compared without spin–orbit coupling, which is strong on Re, and can change which is lowest.", "r²SCAN+U can choose the wrong magnetic order, or give one to a crystal that really has none."], "caution": "Some of these results are doubtful; see the notes after them.", "structure": {"cell": {"a": 4.526, "c": 9.027}, "sites": [["Cr", "4e", 0, 0, 0.3339], ["Re", "2a", 0, 0, 0], ["O", "4f", 0.2964, 0.2964, 0], ["O", "8j", 0.3071, 0.3071, 0.3365]], "relaxed_in": "r²SCAN+U (U = 1 eV on Cr)", "starting_structure": "a measured one from the Crystallography Open Database"}, "values": {"curie_temperature_K": null, "mean_field_temperature_K": 205, "curie_weiss_temperature_K": 128, "model_keeps_the_order": null, "magnon_bandwidth_meV": null, "mean_spins_with_what_they_induce_μB": {"Cr": 3.0, "Re": 1.0}, "chief_couplings": [{"pair": "Cr–Cr", "distance_Å": 3.0, "neighbours": 1, "J_meV": -2.9}, {"pair": "Cr–Cr", "distance_Å": 3.54, "neighbours": 4, "J_meV": 4.6}, {"pair": "Cr–Cr", "distance_Å": 6.03, "neighbours": 1, "J_meV": -3.4}, {"pair": "Cr–Re", "distance_Å": 3.01, "neighbours": 1, "J_meV": 19.3}, {"pair": "Cr–Re", "distance_Å": 3.53, "neighbours": 2, "J_meV": 9.3}, {"pair": "Cr–Re", "distance_Å": 3.53, "neighbours": 2, "J_meV": 1.5}, {"pair": "Cr–Re", "distance_Å": 5.44, "neighbours": 4, "J_meV": -1.0}, {"pair": "Cr–Re", "distance_Å": 6.01, "neighbours": 1, "J_meV": -1.5}, {"pair": "Re–Re", "distance_Å": 6.4, "neighbours": 2, "J_meV": -8.7}]}, "measured": ["The measured magnetic order of its Cr atoms is antiferromagnetic, with k = (1/2, 0, 1/2), at 2 K, by neutron diffraction, on a powder (Alonso and Fernandez Diaz, Experimental report 5-31-2464, 2017).", "A real order can be non-collinear, or repeat over a longer distance than any of the few arrangements that are calculated."], "ground_state": {"method": "r²SCAN+U", "program": "dft", "energy_above_hull_meV_per_atom": 11, "magnetic_order": "ferromagnetic"}, "notes_on_the_results": {"notes": ["The couplings are from the energies of collinear orders, with the relaxed crystal held. 24 runs were made, in cells of up to 36 atoms, of which 2 are left out, for moments that changed their sizes or directions. The k-meshes have 60 to 100 points.", "They are fitted to E = −Σ J e·e over pairs of unit vectors, so a positive J favours parallel spins. There are 16 couplings, out to 6.4 Å, which take in those of longer bonds. Of the couplings, 7 are too small to tell from none, and taken as none. The fit misses the energies by 0.63 meV per spin, where those energies span 44 meV per spin. So large a misfit could hide weak couplings that matter, so the results are rough.", "All of one atom's couplings add up to: Cr +47.7, Re +53.4 meV.", "Cooled in UppASD, the model ends in a spiral or canted state, 0.13 meV per spin below this order. That gain is 0.5% of the cooled state's energy. In that state the Cr–Re pairs at 3.53 Å that are parallel in this order have a mean cosine of +0.80, and the Re–Re pairs at 6.40 Å that are parallel in this order have a mean cosine of +0.29. The gain is under twice what the fit misses its own energies by, so it doesn't show which state is really lower.", "In a classical Monte Carlo (UppASD) the cooled state orders at 81 K, against 205 K in mean field. Since that state isn't the collinear order that was calculated, only the mean-field figure, which is nearly the same for both, is given as a value.", "With the same couplings, quantum spins that all had one S would have mean-field and Curie–Weiss temperatures (S + 1)/S times as large as these classical ones. But the model's moments differ in size, and if the real spins do too, no such factor holds.", "The remaining notes are on the crystal's structure and ground state.", "The gap depends on the magnetic order: on the k-points of the final runs in r²SCAN+U, an order with opposed spins at +6.5 meV per Cr or Re atom has a gap about 0.4 eV wider than the given order's.", "The crystal has moments on Re, which has no U, and in our tests on such compounds the gap in r²SCAN+U was typically a third of HSE06's."]}, "run_times": {"this_property": ["r²SCAN+U single point (18 atoms, 100 k-points, spin-polarised): 34 s on 4 vCPUs (AMD EPYC).", "r²SCAN+U single point (36 atoms, 64 k-points, spin-polarised): 59 s on 16 vCPUs (AMD EPYC).", "r²SCAN+U single point, 5 runs (18 atoms, 100 k-points, spin-polarised): 22 to 46 s each on 4 vCPUs (AMD EPYC), summing to 2.9 min.", "r²SCAN+U single point, 17 runs (36 atoms, spin-polarised): from 13 s to 44 s (both of those: 75 k-points) on 16 vCPUs (AMD EPYC), summing to 7.1 min.", "UppASD, classical Heisenberg Monte Carlo temperature scan with the model's ground state (6 spins and 54 couplings per cell, supercells of some thousands of spins): 38 s on 16 vCPUs (AMD EPYC).", "Together these used 2.5 vCPU-hours."]}}